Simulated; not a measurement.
{"formula": "WMo3Te4S4", "space_group": "P-6m2", "property": "electric field gradients and quadrupole couplings", "method": {"name": "r²SCAN+rVV10", "program": "dft", "known_error": "In our tests on 74 crystals, 83 quadrupole couplings of various elements lay typically 10% from the measured ones, and within 25% four times in five, though small ones can be far off."}, "notes": ["The gradients are for atoms at rest. Vzz is the tensor's principal value of largest size. A coupling is the size of eQVzz/h, for the isotope's tabulated quadrupole moment Q (Stone, IAEA, INDC(NDS)-0833, 2021). A site's number counts its element's sites in the structure's order.", "Spin–orbit coupling is left out, which can move the gradients at and beside W and Te. In our tests it moved some heavy elements' by next to nothing, and Bi's in Bi₂Se₃ by over half.", "We haven't compared a gradient at W with measurement, so the known error doesn't cover it."], "caution": "The crystal's structure or ground state is in some doubt; see the notes after the results.", "structure": {"cell": {"a": 3.338, "c": 26.747}, "sites": [["W", "1a", 0, 0, 0], ["Mo", "1b", 0, 0, 0.5], ["Mo", "2h", "1/3", "2/3", 0.2507], ["Te", "2g", 0, 0, 0.1806], ["Te", "2g", 0, 0, 0.3208], ["S", "2h", "1/3", "2/3", 0.0564], ["S", "2h", "1/3", "2/3", 0.4437]], "relaxed_in": "r²SCAN+rVV10", "starting_structure": "a calculated one from the Alexandria database"}, "values": {"sites": {"W": {"Vzz_1e21_V_per_m2": -20.3, "asymmetry": 0.0}, "Mo1": {"Vzz_1e21_V_per_m2": -9.62, "asymmetry": 0.0, "isotope": "95Mo", "quadrupole_coupling_size_MHz": 5.12, "highest_NQR_line_MHz": 1.54}, "Mo2": {"Vzz_1e21_V_per_m2": -2.64, "asymmetry": 0.0, "isotope": "95Mo", "quadrupole_coupling_size_MHz": 1.41, "highest_NQR_line_MHz": 0.422}, "Te1": {"Vzz_1e21_V_per_m2": -19.9, "asymmetry": 0.0}, "Te2": {"Vzz_1e21_V_per_m2": -20.0, "asymmetry": 0.0}, "S1": {"Vzz_1e21_V_per_m2": -6.05, "asymmetry": 0.0, "Vzz_axis": "along c", "isotope": "33S", "quadrupole_coupling_size_MHz": 10.1, "highest_NQR_line_MHz": 5.07}, "S2": {"Vzz_1e21_V_per_m2": -6.03, "asymmetry": 0.0, "Vzz_axis": "along c", "isotope": "33S", "quadrupole_coupling_size_MHz": 10.1, "highest_NQR_line_MHz": 5.06}}}, "ground_state": {"method": "r²SCAN+rVV10", "program": "dft", "energy_above_hull_meV_per_atom": 87, "magnetic_order": "none"}, "notes_on_the_results": {"notes": ["By Löwdin's projections, S1's p orbital along the axis of Vzz holds 1.57 electrons, and the two across it 1.41 each on average; S2's p orbital along the axis of Vzz holds 1.56 electrons, and the two across it 1.40 each on average. These counts move charge from anions to cations, so they compare only between sites with like neighbours, and to about 0.03 electron. In our tests an imbalance of under 0.2 electron followed the gradient poorly.", "At W, Mo1, Mo2, Te1 and Te2, a coarser mesh of k-points may change the gradient by up to a quarter, or by 0.04 × 10²¹ V/m² where it is small.", "The remaining notes are on the crystal's structure and ground state.", "The ground state's bands, in r²SCAN+rVV10, touch or overlap only slightly, and that functional can close a real gap.", "Spin–orbit coupling takes the ground state's density of states at the Fermi level from 0.10 to 0.12 per eV per atom."]}, "run_times": {"this_property": ["r²SCAN+rVV10 single point with electric field gradients (12 atoms, 1,083 k-points): 25 s on 16 vCPUs (AMD EPYC).", "r²SCAN+rVV10 single point with electric field gradients (12 atoms, 450 k-points): 61 s on 4 vCPUs (AMD EPYC).", "r²SCAN+rVV10 single point (12 atoms, 450 k-points): 76 s on 4 vCPUs (AMD EPYC).", "Together these used 16 vCPU-minutes."]}}